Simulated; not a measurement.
{"series": "Monolayers of α-In₂Se₃'s type, with X–Ga–X–In–X from the bottom", "what_changes": "the element X", "about": "These values are gathered from the members' own records, and the series may have further members that aren't given here. A pair of members is compared in the methods that have both. The methods disagree on it if two put it in opposite orders, each by more than any stated margin, and it's otherwise too close to tell if one is within that margin. Signs are counted likewise. A percentage is null where the mean size is within the margin. Agreement between methods doesn't show that they're right.", "quantities": [{"quantity": "the size of the polarisation, in pC/m", "methods_and_checks": ["Plane-wave PAW DFT in VASP, for free-standing layers with static nuclei, each in its method's own structure. Any values in HSE06 or the RPA are instead single points on the r²SCAN+rVV10 structures. Each layer's type of structure is assumed, and it may never have been made in that form. The cell is hexagonal, with 5 atoms. In the polar form the planes are stacked as AbBcA from the bottom, so that the lower metal is fourfold and the upper one sixfold, and reversal swaps those. The polar shift is the middle anion's height over the metals' mean. A metal counts as sixfold if its second distance to that anion is under 1.38 times its first, unless both metals' are over 1.3 times and they have slid over 0.3 of the lattice constant from the stacking AbCaB. The barrier is the top of the path over the polar form, with that form's lattice held. Polarisations, energies and gaps weren't checked against measurements. r²SCAN+rVV10's polar displacements are 21% off those measured in bulk crystals."], "members": [{"member": "GaInSe₃ (Se–Ga–Se–In–Se from the bottom)", "note": "Its two polarities differ, and r²SCAN+rVV10's barrier back is 10 meV. In r²SCAN, PBEsol and LDA its energies are single points with 18×18 k-points, which is finer than in most cases.", "r²SCAN+rVV10": 12.43, "r²SCAN": 12.18, "PBEsol": 11.19, "LDA": 11.5, "HSE06": 12.72}, {"member": "GaInS₃ (S–Ga–S–In–S from the bottom)", "note": "Its two polarities differ, and r²SCAN+rVV10's barrier back is 4 meV.", "r²SCAN+rVV10": 15.44, "r²SCAN": 15.14, "PBEsol": 14.02, "LDA": 14.4, "HSE06": 15.99}, {"member": "GaInTe₃ (Te–Ga–Te–In–Te from the bottom)", "note": "In r²SCAN+rVV10, r²SCAN, PBEsol and LDA its energies are single points with 18×18 k-points, which is finer than in most cases. In PBEsol with spin–orbit coupling a gap is under 0.15 eV, or closed. So small a gap is rough, since the k-mesh and the smearing can move it by a few hundredths of an eV or more. Its own record lists a doubt.", "r²SCAN+rVV10": 8.94, "r²SCAN": 8.72, "PBEsol": 7.96, "LDA": 8.16, "HSE06": 9.15}], "agreement": {"margin": 0.1, "all methods": {"on_each_member's_sign": {"agree": 3, "disagree": 0}, "on_each_pair's_order": {"agree": 3, "disagree": 0}}, "r²SCAN against r²SCAN+rVV10": {"on_each_member's_sign": {"agree": 3, "disagree": 0}, "on_each_pair's_order": {"agree": 3, "disagree": 0}, "mean_difference": -0.257, "mean_absolute_difference_as_percent_of_the_mean_size": 2.1, "mean_absolute_difference_in_changes_between_members_as_percent_of_their_mean_size": 1.2}, "PBEsol against r²SCAN+rVV10": {"on_each_member's_sign": {"agree": 3, "disagree": 0}, "on_each_pair's_order": {"agree": 3, "disagree": 0}, "mean_difference": -1.21, "mean_absolute_difference_as_percent_of_the_mean_size": 9.9, "mean_absolute_difference_in_changes_between_members_as_percent_of_their_mean_size": 6.8}, "LDA against r²SCAN+rVV10": {"on_each_member's_sign": {"agree": 3, "disagree": 0}, "on_each_pair's_order": {"agree": 3, "disagree": 0}, "mean_difference": -0.917, "mean_absolute_difference_as_percent_of_the_mean_size": 7.5, "mean_absolute_difference_in_changes_between_members_as_percent_of_their_mean_size": 4.0}, "HSE06 against r²SCAN+rVV10": {"on_each_member's_sign": {"agree": 3, "disagree": 0}, "on_each_pair's_order": {"agree": 3, "disagree": 0}, "mean_difference": 0.35, "mean_absolute_difference_as_percent_of_the_mean_size": 2.9, "mean_absolute_difference_in_changes_between_members_as_percent_of_their_mean_size": 5.2}}}, {"quantity": "the barrier to uniform reversal with the lattice held, in meV per cell", "methods_and_checks": ["Plane-wave PAW DFT in VASP, for free-standing layers with static nuclei, each in its method's own structure. Any values in HSE06 or the RPA are instead single points on the r²SCAN+rVV10 structures. Each layer's type of structure is assumed, and it may never have been made in that form. The cell is hexagonal, with 5 atoms. In the polar form the planes are stacked as AbBcA from the bottom, so that the lower metal is fourfold and the upper one sixfold, and reversal swaps those. The polar shift is the middle anion's height over the metals' mean. A metal counts as sixfold if its second distance to that anion is under 1.38 times its first, unless both metals' are over 1.3 times and they have slid over 0.3 of the lattice constant from the stacking AbCaB. The barrier is the top of the path over the polar form, with that form's lattice held. Polarisations, energies and gaps weren't checked against measurements. r²SCAN+rVV10's polar displacements are 21% off those measured in bulk crystals."], "members": [{"member": "GaInSe₃ (Se–Ga–Se–In–Se from the bottom)", "note": "Its two polarities differ, and r²SCAN+rVV10's barrier back is 10 meV. In r²SCAN, PBEsol and LDA its energies are single points with 18×18 k-points, which is finer than in most cases.", "r²SCAN+rVV10": 470.47, "r²SCAN": 476.81, "PBEsol": 377.57, "LDA": 382.93, "HSE06": 428.13}, {"member": "GaInS₃ (S–Ga–S–In–S from the bottom)", "note": "Its two polarities differ, and r²SCAN+rVV10's barrier back is 4 meV.", "r²SCAN+rVV10": 562.05, "r²SCAN": 572.73, "PBEsol": 453.16, "LDA": 454.83, "HSE06": 524.84}, {"member": "GaInTe₃ (Te–Ga–Te–In–Te from the bottom)", "note": "In r²SCAN+rVV10, r²SCAN, PBEsol and LDA its energies are single points with 18×18 k-points, which is finer than in most cases. In PBEsol with spin–orbit coupling a gap is under 0.15 eV, or closed. So small a gap is rough, since the k-mesh and the smearing can move it by a few hundredths of an eV or more. Its own record lists a doubt.", "PBEsol": 290.69}], "agreement": {"margin": 0.5, "all methods": {"on_each_member's_sign": {"agree": 2, "disagree": 0}, "on_each_pair's_order": {"agree": 1, "disagree": 0}}, "r²SCAN+rVV10 against PBEsol": {"on_each_member's_sign": {"agree": 2, "disagree": 0}, "on_each_pair's_order": {"agree": 1, "disagree": 0}, "mean_difference": 101.0, "mean_absolute_difference_as_percent_of_the_mean_size": 24.3, "mean_absolute_difference_in_changes_between_members_as_percent_of_their_mean_size": 21.2}, "r²SCAN against PBEsol": {"on_each_member's_sign": {"agree": 2, "disagree": 0}, "on_each_pair's_order": {"agree": 1, "disagree": 0}, "mean_difference": 109.0, "mean_absolute_difference_as_percent_of_the_mean_size": 26.3, "mean_absolute_difference_in_changes_between_members_as_percent_of_their_mean_size": 26.9}, "LDA against PBEsol": {"on_each_member's_sign": {"agree": 2, "disagree": 0}, "on_each_pair's_order": {"agree": 1, "disagree": 0}, "mean_difference": 3.51, "mean_absolute_difference_as_percent_of_the_mean_size": 0.8, "mean_absolute_difference_in_changes_between_members_as_percent_of_their_mean_size": 4.9}, "HSE06 against PBEsol": {"on_each_member's_sign": {"agree": 2, "disagree": 0}, "on_each_pair's_order": {"agree": 1, "disagree": 0}, "mean_difference": 61.1, "mean_absolute_difference_as_percent_of_the_mean_size": 14.7, "mean_absolute_difference_in_changes_between_members_as_percent_of_their_mean_size": 27.9}}}, {"quantity": "the energy with sixfold metals and the middle anion centred (AbCaB) over the polar form's, on that form's lattice, in meV per cell", "methods_and_checks": ["Plane-wave PAW DFT in VASP, for free-standing layers with static nuclei, each in its method's own structure. Any values in HSE06 or the RPA are instead single points on the r²SCAN+rVV10 structures. Each layer's type of structure is assumed, and it may never have been made in that form. The cell is hexagonal, with 5 atoms. In the polar form the planes are stacked as AbBcA from the bottom, so that the lower metal is fourfold and the upper one sixfold, and reversal swaps those. The polar shift is the middle anion's height over the metals' mean. A metal counts as sixfold if its second distance to that anion is under 1.38 times its first, unless both metals' are over 1.3 times and they have slid over 0.3 of the lattice constant from the stacking AbCaB. The barrier is the top of the path over the polar form, with that form's lattice held. Polarisations, energies and gaps weren't checked against measurements. r²SCAN+rVV10's polar displacements are 21% off those measured in bulk crystals."], "members": [{"member": "GaInSe₃ (Se–Ga–Se–In–Se from the bottom)", "note": "Its two polarities differ, and r²SCAN+rVV10's barrier back is 10 meV. In r²SCAN, PBEsol and LDA its energies are single points with 18×18 k-points, which is finer than in most cases.", "r²SCAN+rVV10": 529.53, "r²SCAN": 590.35, "PBEsol": 408.22, "LDA": 390.17, "HSE06": 594.49}, {"member": "GaInS₃ (S–Ga–S–In–S from the bottom)", "note": "Its two polarities differ, and r²SCAN+rVV10's barrier back is 4 meV.", "r²SCAN+rVV10": 536.28, "r²SCAN": 595.87, "PBEsol": 425.03, "LDA": 404.34, "HSE06": 596.88}, {"member": "GaInTe₃ (Te–Ga–Te–In–Te from the bottom)", "note": "In r²SCAN+rVV10, r²SCAN, PBEsol and LDA its energies are single points with 18×18 k-points, which is finer than in most cases. In PBEsol with spin–orbit coupling a gap is under 0.15 eV, or closed. So small a gap is rough, since the k-mesh and the smearing can move it by a few hundredths of an eV or more. Its own record lists a doubt.", "r²SCAN+rVV10": 523.51, "r²SCAN": 598.96, "PBEsol": 360.22, "LDA": 332.31, "HSE06": 614.74}], "agreement": {"margin": 0.5, "all methods": {"on_each_member's_sign": {"agree": 3, "disagree": 0}, "on_each_pair's_order": {"agree": 1, "disagree": 2}}, "r²SCAN against r²SCAN+rVV10": {"on_each_member's_sign": {"agree": 3, "disagree": 0}, "on_each_pair's_order": {"agree": 1, "disagree": 2}, "mean_difference": 65.3, "mean_absolute_difference_as_percent_of_the_mean_size": 12.3, "mean_absolute_difference_in_changes_between_members_as_percent_of_their_mean_size": 124.2}, "PBEsol against r²SCAN+rVV10": {"on_each_member's_sign": {"agree": 3, "disagree": 0}, "on_each_pair's_order": {"agree": 3, "disagree": 0}, "mean_difference": -132.0, "mean_absolute_difference_as_percent_of_the_mean_size": 24.9, "mean_absolute_difference_in_changes_between_members_as_percent_of_their_mean_size": 407.5}, "LDA against r²SCAN+rVV10": {"on_each_member's_sign": {"agree": 3, "disagree": 0}, "on_each_pair's_order": {"agree": 3, "disagree": 0}, "mean_difference": -154.0, "mean_absolute_difference_as_percent_of_the_mean_size": 29.1, "mean_absolute_difference_in_changes_between_members_as_percent_of_their_mean_size": 464.1}, "HSE06 against r²SCAN+rVV10": {"on_each_member's_sign": {"agree": 3, "disagree": 0}, "on_each_pair's_order": {"agree": 1, "disagree": 2}, "mean_difference": 72.3, "mean_absolute_difference_as_percent_of_the_mean_size": 13.6, "mean_absolute_difference_in_changes_between_members_as_percent_of_their_mean_size": 239.9}}}, {"quantity": "the polar shift, in Å", "methods_and_checks": ["Plane-wave PAW DFT in VASP, for free-standing layers with static nuclei, each in its method's own structure. Any values in HSE06 or the RPA are instead single points on the r²SCAN+rVV10 structures. Each layer's type of structure is assumed, and it may never have been made in that form. The cell is hexagonal, with 5 atoms. In the polar form the planes are stacked as AbBcA from the bottom, so that the lower metal is fourfold and the upper one sixfold, and reversal swaps those. The polar shift is the middle anion's height over the metals' mean. A metal counts as sixfold if its second distance to that anion is under 1.38 times its first, unless both metals' are over 1.3 times and they have slid over 0.3 of the lattice constant from the stacking AbCaB. The barrier is the top of the path over the polar form, with that form's lattice held. Polarisations, energies and gaps weren't checked against measurements. r²SCAN+rVV10's polar displacements are 21% off those measured in bulk crystals."], "members": [{"member": "GaInSe₃ (Se–Ga–Se–In–Se from the bottom)", "note": "Its two polarities differ, and r²SCAN+rVV10's barrier back is 10 meV. In r²SCAN, PBEsol and LDA its energies are single points with 18×18 k-points, which is finer than in most cases.", "r²SCAN+rVV10": 0.3, "r²SCAN": 0.301, "PBEsol": 0.317, "LDA": 0.314}, {"member": "GaInS₃ (S–Ga–S–In–S from the bottom)", "note": "Its two polarities differ, and r²SCAN+rVV10's barrier back is 4 meV.", "r²SCAN+rVV10": 0.262, "r²SCAN": 0.263, "PBEsol": 0.275, "LDA": 0.274}, {"member": "GaInTe₃ (Te–Ga–Te–In–Te from the bottom)", "note": "In r²SCAN+rVV10, r²SCAN, PBEsol and LDA its energies are single points with 18×18 k-points, which is finer than in most cases. In PBEsol with spin–orbit coupling a gap is under 0.15 eV, or closed. So small a gap is rough, since the k-mesh and the smearing can move it by a few hundredths of an eV or more. Its own record lists a doubt.", "r²SCAN+rVV10": 0.356, "r²SCAN": 0.358, "PBEsol": 0.374, "LDA": 0.37}], "agreement": {"margin": 0.01, "all methods": {"on_each_member's_sign": {"agree": 3, "disagree": 0}, "on_each_pair's_order": {"agree": 3, "disagree": 0}}, "r²SCAN against r²SCAN+rVV10": {"on_each_member's_sign": {"agree": 3, "disagree": 0}, "on_each_pair's_order": {"agree": 3, "disagree": 0}, "mean_difference": 0.00133, "mean_absolute_difference_as_percent_of_the_mean_size": 0.4, "mean_absolute_difference_in_changes_between_members_as_percent_of_their_mean_size": 1.1}, "PBEsol against r²SCAN+rVV10": {"on_each_member's_sign": {"agree": 3, "disagree": 0}, "on_each_pair's_order": {"agree": 3, "disagree": 0}, "mean_difference": 0.016, "mean_absolute_difference_as_percent_of_the_mean_size": 5.2, "mean_absolute_difference_in_changes_between_members_as_percent_of_their_mean_size": 5.3}, "LDA against r²SCAN+rVV10": {"on_each_member's_sign": {"agree": 3, "disagree": 0}, "on_each_pair's_order": {"agree": 3, "disagree": 0}, "mean_difference": 0.0133, "mean_absolute_difference_as_percent_of_the_mean_size": 4.4, "mean_absolute_difference_in_changes_between_members_as_percent_of_their_mean_size": 2.1}}}, {"quantity": "the gap, in eV", "methods_and_checks": ["Plane-wave PAW DFT in VASP, for free-standing layers with static nuclei, each in its method's own structure. Any values in HSE06 or the RPA are instead single points on the r²SCAN+rVV10 structures. Each layer's type of structure is assumed, and it may never have been made in that form. The cell is hexagonal, with 5 atoms. In the polar form the planes are stacked as AbBcA from the bottom, so that the lower metal is fourfold and the upper one sixfold, and reversal swaps those. The polar shift is the middle anion's height over the metals' mean. A metal counts as sixfold if its second distance to that anion is under 1.38 times its first, unless both metals' are over 1.3 times and they have slid over 0.3 of the lattice constant from the stacking AbCaB. The barrier is the top of the path over the polar form, with that form's lattice held. Polarisations, energies and gaps weren't checked against measurements. r²SCAN+rVV10's polar displacements are 21% off those measured in bulk crystals."], "members": [{"member": "GaInSe₃ (Se–Ga–Se–In–Se from the bottom)", "note": "Its two polarities differ, and r²SCAN+rVV10's barrier back is 10 meV. In r²SCAN, PBEsol and LDA its energies are single points with 18×18 k-points, which is finer than in most cases.", "r²SCAN+rVV10": 0.818, "r²SCAN": 0.808, "PBEsol": 0.426, "PBEsol with spin–orbit coupling": 0.331, "LDA": 0.381, "HSE06": 1.214}, {"member": "GaInS₃ (S–Ga–S–In–S from the bottom)", "note": "Its two polarities differ, and r²SCAN+rVV10's barrier back is 4 meV.", "r²SCAN+rVV10": 1.35, "r²SCAN": 1.351, "PBEsol": 0.926, "PBEsol with spin–orbit coupling": 0.897, "LDA": 0.879, "HSE06": 1.849}, {"member": "GaInTe₃ (Te–Ga–Te–In–Te from the bottom)", "note": "In r²SCAN+rVV10, r²SCAN, PBEsol and LDA its energies are single points with 18×18 k-points, which is finer than in most cases. In PBEsol with spin–orbit coupling a gap is under 0.15 eV, or closed. So small a gap is rough, since the k-mesh and the smearing can move it by a few hundredths of an eV or more. Its own record lists a doubt.", "r²SCAN+rVV10": 0.487, "r²SCAN": 0.464, "PBEsol": 0.186, "PBEsol with spin–orbit coupling": 0.055, "LDA": 0.16, "HSE06": 0.789}], "agreement": {"margin": 0.02, "all methods": {"on_each_member's_sign": {"agree": 3, "disagree": 0}, "on_each_pair's_order": {"agree": 3, "disagree": 0}}, "r²SCAN against r²SCAN+rVV10": {"on_each_member's_sign": {"agree": 3, "disagree": 0}, "on_each_pair's_order": {"agree": 3, "disagree": 0}, "mean_difference": -0.0107, "mean_absolute_difference_as_percent_of_the_mean_size": 1.3, "mean_absolute_difference_in_changes_between_members_as_percent_of_their_mean_size": 2.8}, "PBEsol against r²SCAN+rVV10": {"on_each_member's_sign": {"agree": 3, "disagree": 0}, "on_each_pair's_order": {"agree": 3, "disagree": 0}, "mean_difference": -0.372, "mean_absolute_difference_as_percent_of_the_mean_size": 42.1, "mean_absolute_difference_in_changes_between_members_as_percent_of_their_mean_size": 14.3}, "PBEsol with spin–orbit coupling against r²SCAN+rVV10": {"on_each_member's_sign": {"agree": 3, "disagree": 0}, "on_each_pair's_order": {"agree": 3, "disagree": 0}, "mean_difference": -0.457, "mean_absolute_difference_as_percent_of_the_mean_size": 51.7, "mean_absolute_difference_in_changes_between_members_as_percent_of_their_mean_size": 6.4}, "LDA against r²SCAN+rVV10": {"on_each_member's_sign": {"agree": 3, "disagree": 0}, "on_each_pair's_order": {"agree": 3, "disagree": 0}, "mean_difference": -0.412, "mean_absolute_difference_as_percent_of_the_mean_size": 46.5, "mean_absolute_difference_in_changes_between_members_as_percent_of_their_mean_size": 16.7}, "HSE06 against r²SCAN+rVV10": {"on_each_member's_sign": {"agree": 3, "disagree": 0}, "on_each_pair's_order": {"agree": 3, "disagree": 0}, "mean_difference": 0.399, "mean_absolute_difference_as_percent_of_the_mean_size": 45.1, "mean_absolute_difference_in_changes_between_members_as_percent_of_their_mean_size": 22.8}}}]}